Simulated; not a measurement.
{"material": "amorphous Ge₂₂Sn₁₂Te₆₆", "family": "infrared chalcogenide glasses", "design": {"base": "Te", "second": "Ge", "second_percent": 22, "third": "Sn", "third_percent": 12, "fourth": null, "fourth_percent": 0}, "nominal_atomic_percent": {"Ge": 22.0, "Sn": 12.0, "Te": 66.0}, "method": "One cell of this glass, which learned potentials quenched from the melt and DFT then relaxed. One cell's values scatter about the glass's. The melts were cooled under a load, which was chosen to bring six trial glasses near their measured densities. So fast a quench leaves more disorder than a real glass has, and the composition may really crystallise or unmix. The cells were relaxed in r²SCAN+rVV10 at one k-point, without spin, first by VASP and then more tightly by our DFT code, which moved this cell's atoms by up to 0.80 Å. The density, the neighbours, the spectrum and HSE06's levels are our DFT code's, of the cells as it left them. The moduli, the formation energy and any dielectric constant are VASP's, of the cells as VASP had left them. A cell counts as relaxed if no force is over 0.15 eV/Å. A learned potential proposes how the ions follow a strain or a field, and directions in which it slides are pinned. That can leave one cell's modulus a fifth too high. The moduli are Voigt's averages, an upper bound. Neighbours are counted within 0.4 Å of the sum of their covalent radii but not across four-membered rings, and their means are over the atoms. The mean bond length averages each kind of bond's median. The formation energy is from the elements' crystals and molecules, whose runs had their own cutoff and k-meshes, with no correction. The electrons' responses are plain r²SCAN's. The spectrum is our DFT code's, of independent electrons on a 2×2×2 mesh, with the empty bands raised by HSE06's shift. Tauc's line is fitted where α is 100,000 to 400,000 per cm. The index is at 1550 nm, from that spectrum alone. The index leaves out the defects' absorption, below the Tauc gap or under 0.25 eV in r²SCAN. A nearly gapless cell's index can be a fifth from the others'. In plain r²SCAN this cell's gap is 0.27 eV at Γ, but 0.06 eV on the spectrum's mesh, so a gap at Γ overstates its band gap.", "check_against_measurements": {"summary": "Against measurements on chalcogenide films and glasses, this method's mean error, and its root-mean-square error in a change, were: density 3% low and 4% (32 cases, and 1 with no value); Young's modulus 14% low and 20% (32 cases); index 7% high and 11% (18 cases); dielectric constant κ 4% high and 24% (8 cases, and 2 with no value); Tauc gap 22% low and 29% (27 cases). Over amorphous materials of all sorts, they were 1% high and 2% for 50 bond lengths, and 1% high and 13% for 53 coordination numbers. Between like materials the Tauc gap did no better than predicting no change. There were too few cases to judge dielectric constant κ. No formation energy or thermal conductivity was compared. The check didn't have our DFT code's relaxation, spectra and levels, so the errors with those are untested.", "properties": {"density": {"bar": "met", "least_change_taken_as_resolved": "10%"}, "Young's modulus": {"bar": "missed, with an error in a change of 20%, against a bar of 13% and 44% for predicting no change", "least_change_taken_as_resolved": "22%"}, "refractive index": {"bar": "missed, with an error in a change of 11%, against a bar of 3.5% and 22% for predicting no change", "least_change_taken_as_resolved": "13%"}, "mean bond length": {"bar": "missed, with an error in a change of 2.7% among films, against a bar of 2% and 22% for predicting no change", "least_change_taken_as_resolved": "4%"}, "mean coordination number": {"bar": "missed, with an error in a change of 13% (15% among films), against a bar of 10% and 69% for predicting no change", "least_change_taken_as_resolved": "17%"}}, "failed": {"Tauc gap, between like materials": "an error in a change of 29%, against a bar of 9% and 24% for predicting no change"}}, "atoms_in_the_cell": {"Ge": 22, "Sn": 12, "Te": 66}, "density_g_per_cm3": 5.73, "youngs_modulus_gpa": null, "mean_coordination": 2.84, "mean_bond_length_angstrom": 2.804, "formation_energy_ev_per_atom": 0.001, "refractive_index": null, "tauc_gap_ev": 0.298, "bulk_modulus_gpa": null, "shear_modulus_gpa": null, "hse06_gap_between_levels_at_gamma_ev": 0.397, "failures": ["It gave no response to a field. As VASP had left it, its gap in r²SCAN is under 0.25 eV, which is too narrow for a finite field."], "structure_from_the_learned_potential": {"cubic_cell_side_angstrom": 14.845, "positions_angstrom": {"Ge": [[3.671, 2.594, 1.067], [12.509, 3.396, 6.341], [8.687, 6.521, 3.359], [0.578, 8.391, 13.69], [7.861, 12.006, 11.064], [14.615, 10.921, 8.447], [9.77, 12.734, 2.195], [4.345, 1.035, 9.873], [7.605, 12.274, 7.128], [14.395, 4.155, 9.26], [14.793, 8.583, 3.08], [6.013, 7.812, 8.327], [2.844, 1.074, 13.132], [2.403, 5.006, 5.739], [14.434, 2.012, 1.58], [13.975, 7.687, 7.122], [9.04, 0.708, 10.93], [12.51, 13.776, 5.113], [12.692, 0.322, 9.206], [11.039, 3.318, 11.72], [4.116, 4.434, 8.607], [8.638, 8.547, 11.128]], "Sn": [[11.42, 0.656, 14.316], [9.468, 5.461, 14.574], [5.735, 12.586, 1.948], [1.836, 5.589, 2.236], [12.221, 5.671, 3.294], [13.679, 4.766, 13.654], [6.889, 4.836, 11.345], [6.009, 5.488, 0.785], [2.913, 4.884, 12.565], [5.332, 1.528, 4.407], [14.016, 12.079, 12.074], [7.867, 9.464, 0.749]], "Te": [[7.503, 13.404, 13.272], [0.454, 11.017, 5.905], [0.443, 6.384, 11.78], [3.233, 2.375, 6.367], [10.358, 7.6, 1.63], [0.271, 13.688, 5.416], [12.155, 1.045, 3.681], [12.606, 10.564, 0.636], [2.215, 2.341, 10.755], [3.359, 12.075, 3.315], [11.29, 5.898, 12.28], [12.702, 8.329, 4.677], [12.826, 9.048, 13.123], [3.693, 14.37, 7.826], [9.517, 0.497, 2.321], [5.168, 5.882, 6.559], [13.986, 14.321, 1.049], [1.123, 2.04, 3.754], [5.196, 2.823, 13.804], [3.487, 6.88, 0.069], [3.932, 12.15, 9.623], [13.312, 2.104, 12.244], [14.404, 1.956, 7.614], [7.534, 13.827, 9.212], [0.069, 13.286, 9.526], [8.077, 13.994, 5.201], [9.846, 12.067, 14.498], [12.386, 5.66, 8.046], [9.345, 1.257, 6.481], [1.76, 10.415, 12.058], [3.02, 0.316, 2.132], [0.918, 13.733, 13.775], [10.268, 11.052, 11.151], [5.237, 10.87, 14.628], [12.112, 3.241, 1.112], [10.368, 2.561, 9.322], [9.071, 2.379, 13.195], [7.867, 11.319, 3.329], [7.604, 3.34, 5.601], [8.674, 3.89, 3.016], [1.567, 5.672, 8.172], [6.377, 9.917, 10.747], [8.392, 6.516, 9.37], [6.65, 0.267, 1.312], [9.424, 10.419, 7.251], [7.576, 7.354, 13.356], [2.191, 7.908, 4.22], [0.427, 10.647, 1.508], [6.372, 2.581, 9.287], [5.468, 11.286, 5.959], [3.658, 9.988, 7.774], [7.466, 8.808, 6.087], [14.098, 6.756, 1.257], [11.283, 13.631, 7.424], [9.548, 6.824, 5.786], [12.51, 9.441, 8.643], [4.527, 6.387, 10.663], [4.692, 14.201, 11.866], [4.599, 4.103, 3.006], [1.303, 3.277, 14.781], [6.391, 7.684, 2.803], [3.61, 9.521, 1.864], [11.207, 13.861, 11.417], [11.711, 11.732, 3.657], [14.524, 4.422, 4.779], [1.401, 9.124, 9.616]]}}, "structure_relaxed_by_dft": {"cubic_cell_side_angstrom": 14.913, "positions_angstrom": {"Ge": [[3.724, 2.593, 1.007], [12.529, 3.705, 6.4], [8.746, 6.52, 3.4], [0.692, 8.415, 13.757], [7.944, 11.801, 11.174], [14.653, 11.263, 8.442], [9.883, 12.865, 2.166], [4.336, 1.005, 9.932], [7.705, 12.17, 7.164], [14.467, 4.328, 9.298], [0.038, 8.68, 3.102], [6.119, 7.583, 8.439], [2.795, 1.181, 13.144], [2.414, 4.936, 5.681], [13.916, 1.73, 2.022], [14.02, 8.131, 7.145], [9.075, 0.654, 11.057], [12.696, 14.062, 5.145], [12.695, 0.503, 9.329], [11.087, 3.342, 11.747], [3.978, 4.414, 8.753], [8.224, 8.449, 11.237]], "Sn": [[11.41, 0.5, 14.171], [9.733, 5.427, 14.703], [5.843, 12.6, 1.895], [1.915, 5.637, 2.26], [12.36, 5.767, 3.286], [13.798, 4.723, 13.714], [6.913, 4.663, 11.323], [6.082, 5.438, 0.843], [2.949, 4.985, 12.845], [5.436, 1.545, 4.464], [14.078, 12.198, 12.12], [7.8, 9.425, 0.66]], "Te": [[7.73, 13.365, 13.326], [0.525, 11.291, 5.943], [0.563, 6.421, 11.861], [3.249, 2.311, 6.308], [10.391, 7.653, 1.666], [0.385, 13.964, 5.375], [11.987, 1.337, 3.899], [12.726, 10.417, 0.698], [2.248, 2.462, 10.758], [3.461, 12.319, 3.33], [11.454, 5.909, 12.314], [12.826, 8.512, 4.674], [13.021, 8.985, 13.209], [3.731, 14.396, 7.862], [9.341, 0.538, 2.31], [5.193, 5.765, 6.664], [13.885, 14.235, 0.82], [1.187, 1.962, 3.593], [5.209, 2.968, 13.772], [3.631, 6.983, 0.146], [3.813, 12.15, 9.668], [13.362, 2.148, 12.323], [14.349, 2.116, 7.654], [7.703, 13.628, 9.293], [0.08, 13.549, 9.642], [8.109, 13.934, 5.238], [10.166, 12.334, 14.487], [12.563, 5.99, 8.062], [9.343, 1.197, 6.482], [1.719, 10.488, 12.079], [3.015, 0.232, 1.945], [0.983, 13.829, 13.785], [10.066, 10.294, 11.397], [5.159, 10.871, 14.711], [12.042, 3.443, 1.033], [10.354, 2.591, 9.386], [9.092, 2.471, 13.235], [8.007, 11.307, 3.22], [7.616, 3.346, 5.601], [8.737, 3.9, 3.001], [1.577, 5.72, 8.111], [6.146, 9.943, 10.641], [8.529, 6.477, 9.5], [6.704, 0.26, 1.173], [9.521, 10.248, 7.038], [7.603, 7.101, 13.451], [2.27, 8.096, 4.352], [0.498, 10.714, 1.433], [6.404, 2.451, 9.272], [5.554, 11.042, 6.121], [3.53, 9.896, 7.933], [7.405, 8.688, 6.11], [14.281, 6.826, 1.305], [11.45, 13.83, 7.432], [9.73, 6.79, 5.768], [12.468, 9.878, 8.587], [4.555, 6.354, 10.725], [4.527, 14.259, 11.96], [4.667, 4.037, 3.016], [1.357, 3.462, 0.115], [6.452, 7.724, 2.789], [3.601, 9.652, 2.136], [11.235, 13.937, 11.522], [11.895, 12.037, 3.638], [14.616, 4.355, 4.745], [1.134, 9.261, 9.616]]}}, "structure_as_vasp_had_left_it": {"cubic_cell_side_angstrom": 14.916, "positions_angstrom": {"Ge": [[3.76, 2.617, 1.037], [12.516, 3.643, 6.379], [8.751, 6.545, 3.411], [0.633, 8.378, 13.76], [7.959, 11.946, 11.093], [14.631, 11.166, 8.483], [9.839, 12.86, 2.16], [4.364, 1.035, 9.97], [7.609, 12.223, 7.104], [14.474, 4.265, 9.305], [14.899, 8.646, 3.024], [6.208, 7.584, 8.521], [2.837, 1.229, 13.188], [2.407, 4.97, 5.694], [13.897, 1.659, 2.058], [14.084, 7.991, 7.037], [8.986, 0.65, 11.04], [12.642, 13.983, 5.173], [12.68, 0.487, 9.261], [11.087, 3.291, 11.74], [4.015, 4.453, 8.768], [8.726, 8.529, 11.216]], "Sn": [[11.367, 0.532, 14.285], [9.662, 5.456, 14.683], [5.814, 12.613, 1.92], [1.899, 5.635, 2.233], [12.324, 5.754, 3.261], [13.784, 4.632, 13.723], [6.91, 4.766, 11.398], [6.098, 5.532, 0.838], [2.952, 5.0, 12.842], [5.403, 1.597, 4.449], [14.141, 12.163, 12.176], [7.799, 9.461, 0.703]], "Te": [[7.614, 13.456, 13.256], [0.485, 11.194, 5.971], [0.527, 6.353, 11.87], [3.221, 2.336, 6.308], [10.386, 7.658, 1.646], [0.334, 13.869, 5.401], [11.976, 1.278, 3.936], [12.713, 10.402, 0.604], [2.272, 2.493, 10.793], [3.437, 12.349, 3.356], [11.458, 5.851, 12.302], [12.765, 8.457, 4.617], [12.976, 8.982, 13.106], [3.644, 14.44, 7.928], [9.339, 0.536, 2.295], [5.182, 5.84, 6.673], [13.885, 14.17, 0.864], [1.174, 1.957, 3.618], [5.242, 3.009, 13.803], [3.599, 7.033, 0.144], [3.923, 12.147, 9.67], [13.329, 2.017, 12.329], [14.371, 2.061, 7.624], [7.585, 13.734, 9.205], [0.047, 13.469, 9.638], [8.034, 13.982, 5.182], [9.982, 12.201, 14.526], [12.573, 5.911, 8.042], [9.225, 1.26, 6.466], [1.781, 10.494, 12.162], [3.037, 0.247, 1.975], [0.987, 13.893, 13.81], [10.378, 11.023, 11.283], [5.183, 10.898, 14.717], [12.01, 3.323, 1.027], [10.373, 2.542, 9.369], [9.088, 2.435, 13.236], [7.973, 11.336, 3.271], [7.566, 3.413, 5.62], [8.694, 3.936, 2.976], [1.574, 5.704, 8.151], [6.459, 9.859, 10.703], [8.546, 6.393, 9.493], [6.681, 0.265, 1.18], [9.526, 10.413, 7.138], [7.671, 7.235, 13.415], [2.226, 8.069, 4.298], [0.51, 10.652, 1.328], [6.432, 2.515, 9.348], [5.54, 10.926, 6.094], [3.56, 9.878, 8.007], [7.527, 8.692, 6.185], [14.242, 6.773, 1.224], [11.365, 13.776, 7.444], [9.821, 6.773, 5.761], [12.534, 9.638, 8.593], [4.56, 6.419, 10.736], [4.558, 14.267, 11.987], [4.664, 4.113, 3.019], [1.389, 3.428, 0.093], [6.443, 7.745, 2.875], [3.569, 9.659, 2.138], [11.241, 13.93, 11.43], [11.885, 12.004, 3.578], [14.597, 4.356, 4.737], [1.2, 9.27, 9.718]]}}, "notes_on_the_results": {"why_null": "Values of refractive_index that aren't known to be sound are left out. Values of youngs_modulus_gpa, bulk_modulus_gpa and shear_modulus_gpa that aren't known to be sound are left out."}, "run_times": ["melt and quench on a learned NEP in LAMMPS, and an anneal on PET-MAD-S 1.6, 6 runs (100 atoms): 732 to 1,110 s each on 4 vCPUs (AMD EPYC).", "r²SCAN+rVV10 relaxation in our DFT code, 5 runs (100 atoms): 98 to 229 s each on 8 vCPUs (AMD EPYC, Intel Xeon).", "r²SCAN optical spectrum and HSE06 levels in our DFT code, 5 runs (100 atoms): 157 to 182 s each on 16 vCPUs (AMD EPYC, Intel Xeon)."]}